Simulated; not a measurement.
{"formula": "Mg14NiVO16", "space_group": "P4/mmm", "property": "relaxed structure and formation energy", "method": {"name": "r²SCAN+U (U = 2.4 eV on Ni and 1 eV on V)", "program": "dft", "known_error": "On oxides and halides with a U in our tests, it missed measured formation enthalpies by 0.03 eV per atom and volumes by 1% on average. Its competing phases and elements may have used any of our builds. Put on one zero, their energies agreed within 0.13 meV per atom in nine of ten, but about one magnetic run in fifty ended in another state."}, "notes": ["A learned potential took the relaxation's first steps, and DFT finished it. No distortion of lower symmetry was looked for, except any that an order of spins or orbitals brings, so the crystal may be unstable against one.", "The hull is built from a list of measured and predicted phases of these elements, in the same method. Most of those were relaxed by a learned potential and then loosely by DFT, which in a few left the potential's cell as it was.", "The energies of the metals with a U, and of O₂, F₂ and Cl₂, each have a shift that is fitted to measured formation enthalpies.", "A label such as Mg1 counts that element's sites, in the structure's order.", "The formation energy is relative to hcp Mg, Ni's fitted energy, V's fitted energy and O₂'s fitted energy.", "Our list of phases has no other structure of this formula, so none was compared.", "The relaxed crystal is itself among the listed phases, one from the Materials Project.", "In our tests on oxides, the gap in r²SCAN with a U missed measured ones by 0.5 eV on average, and was about as often too wide as too narrow.", "r²SCAN+U can choose the wrong magnetic order, or give one to a crystal that really has none."], "caution": "Some of these results are doubtful; see the notes after them.", "structure": {"cell": {"a": 8.422, "c": 4.214}, "sites": [["Mg", "2e", 0, 0.5, 0.5], ["Mg", "4k", 0.2489, 0.2489, 0.5], ["Mg", "4l", 0.2489, 0, 0], ["Mg", "4n", 0.2489, 0.5, 0], ["Ni", "1b", 0, 0, 0.5], ["V", "1d", 0.5, 0.5, 0.5], ["O", "1a", 0, 0, 0], ["O", "1c", 0.5, 0.5, 0], ["O", "2f", 0, 0.5, 0], ["O", "4j", 0.2499, 0.2499, 0], ["O", "4m", 0.2503, 0, 0.5], ["O", "4o", 0.245, 0.5, 0.5]], "relaxed_in": "r²SCAN+U (U = 2.4 eV on Ni and 1 eV on V)", "before_relaxation": {"source": "a calculated one from the Materials Project", "space_group": "P4/mmm", "cell": {"a": 8.534, "c": 4.275}, "sites": [["Mg", "2e", 0, 0.5, 0.5], ["Mg", "4k", 0.2488, 0.2488, 0.5], ["Mg", "4l", 0.2491, 0, 0], ["Mg", "4n", 0.2485, 0.5, 0], ["Ni", "1b", 0, 0, 0.5], ["V", "1d", 0.5, 0.5, 0.5], ["O", "1a", 0, 0, 0], ["O", "1c", 0.5, 0.5, 0], ["O", "2f", 0, 0.5, 0], ["O", "4j", 0.2501, 0.2501, 0], ["O", "4m", 0.2501, 0, 0.5], ["O", "4o", 0.2446, 0.5, 0.5]]}}, "values": {"formation_energy_eV_per_atom": -2.875, "energy_above_hull_meV_per_atom": 32, "band_gap_eV": 1.67, "density_g_per_cm3": 3.92, "volume_Å3_per_atom": 9.34, "magnetic_order": "antiferromagnetic", "kind_of_order_is_decided_in_this_method": true, "net_moment_μB_per_formula_unit": 0.0, "dimensions_of_bonding": 3, "is_polar": false, "nearest_neighbours_Å": {"Mg–O": 2.06, "Ni–O": 2.11, "V–O": 2.11}, "neighbours": {"Mg1, Mg2, Mg3 and Mg4": "6 O at 2.06 to 2.12 Å [MgO₆ octahedron]", "Ni": "6 O at 2.11 Å [NiO₆ octahedron]", "V": "6 O (2 at 2.11 and 4 at 2.15 Å) [VO₆ octahedron]", "O1": "4 Mg at 2.10 Å and 2 Ni at 2.11 Å", "O2": "2 V at 2.11 Å and 4 Mg at 2.11 Å", "O3 and O4": "6 Mg at 2.10 to 2.12 Å", "O5": "5 Mg (3 at 2.10 and 2 at 2.11 Å) and 1 Ni at 2.11 Å", "O6": "5 Mg (1 at 2.06 and 4 at 2.11 Å) and 1 V at 2.15 Å"}, "shortest_distances_of_other_pairs_Å": {"Mg–Mg": 2.96, "Mg–Ni": 2.96, "Mg–V": 2.99}, "lowest_mixture_of_other_formulas": [{"formula": "MgO", "space_group": "Fm-3m", "share_of_atoms": 0.75, "formation_energy_eV_per_atom": -3.047, "structure_is_from": "the Materials Project"}, {"formula": "Mg3NiO4", "space_group": "Pm-3m", "share_of_atoms": 0.125, "formation_energy_eV_per_atom": -2.607, "structure_is_from": "the Materials Project"}, {"formula": "MgV2O4", "space_group": "I4_1/a", "share_of_atoms": 0.109, "formation_energy_eV_per_atom": -2.7, "structure_is_from": "the Materials Project"}, {"formula": "Ni", "share_of_atoms": 0.016}], "energy_above_that_mixture_meV_per_atom": 32}, "notes_on_the_results": {"notes": ["Through its 6 O, each Mg shares edges with 10 to 12 Mg, 0 to 2 Ni and 0 to 2 V, and corners with 2 to 6 Mg (Mg–O–Mg 178 to 180°), 0 to 2 Ni and 0 to 2 V. Through its 6 O, Ni shares edges with 12 Mg, and corners with 4 Mg and 2 Ni (Ni–O–Ni 180°). Through its 6 O, V shares edges with 12 Mg, and corners with 4 Mg and 2 V (V–O–V 180°).", "The lowest calculated mixture of competing phases rests on the fitted energy of Ni, with which that metal's compounds are usually off by 0.1 eV for each of its atoms, and seldom by over 0.3. Alloys and other metal-rich compounds of Ni are left out in r²SCAN+U, and one of them might lower the mixture.", "Occupations of the d shells' natural orbitals, out of 1 for each spin, with U = 2.4 eV on Ni and 1 eV on V: Ni, majority 1.00 × 4, 0.99 and minority 1.00 × 3, 0.16, 0.15; V, majority 0.99 × 3, 0.16 × 2 and minority 0.14, 0.13, 0.06 × 2, 0.05.", "Whether the band gap is direct is left open, since the calculated cell, of 64 atoms, is nearly 32 copies of a smaller one, whose bands it folds together."]}, "run_times": {"relaxation_and_ground_state": ["The learned potential PET-OMat, first guess at the structure, which DFT may not use (32 atoms): 8 s on 4 vCPUs (Intel Xeon).", "r²SCAN+U single point, 3 runs (32 atoms): from 20 s (72 k-points, light settings) to 36 s (32 k-points, spin-polarised) on 4 vCPUs (AMD EPYC), summing to 86 s.", "r²SCAN+U single point, 11 runs (spin-polarised): from 7 s (32 atoms, 72 k-points, light settings) to 50 s (64 atoms, 5×5×5 k-mesh) on 16 vCPUs, summing to 4.6 min.", "r²SCAN+U relaxation, 2 runs (spin-polarised, 5 steps): 16 s (32 atoms, 72 k-points) and 50 s (64 atoms, 5×5×5 k-mesh) on 16 vCPUs.", "r²SCAN+U single point with band energies, 3 runs (64 atoms, 5×5×5 k-mesh, spin-polarised): from 26 s (bands at 16 k-points) to 74 s (bands at 52 k-points) on 16 vCPUs (AMD EPYC), summing to 2.5 min.", "Together these used 2.3 vCPU-hours."]}}